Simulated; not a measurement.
{"formula": "Cr2O3", "space_group": "R-3c", "property": "relaxed structure and ground state", "method": {"name": "r²SCAN+rVV10", "program": "dft", "in_general": "The crystal is relaxed with density functional theory in a plane-wave PAW code, using r²SCAN+rVV10, with spin. That is r²SCAN, a meta-GGA functional, with the nonlocal rVV10 term for dispersion forces. DFT starts from a learned potential's guess (PET-MAD or PET-OMat) where that lies near the starting structure, and from the starting structure too where the guess goes far. A few collinear magnetic orders are tried wherever a moment survives, and the relaxation keeps the starting symmetry unless such an order lowers it. All this is at 0 K, for perfectly ordered crystals, without zero-point energy, spin–orbit coupling or a Hubbard U."}, "values": {"volume_Å3_per_atom": 9.55, "density_g_per_cm3": 5.28, "formation_energy_eV_per_atom": -2.488, "cohesive_energy_eV_per_atom": 5.7, "band_gap_eV": 2.58, "least_direct_gap_eV": 2.63, "magnetic_order": "antiferromagnetic", "net_spin_moment_μB_per_formula_unit": 0.0, "largest_atomic_spin_moment_μB": 2.34}, "structure": {"cell": {"a": 4.931, "c": 13.609}, "sites": [["Cr", "12c", 0, 0, 0.1531], ["O", "18e", 0.3079, 0, 0.25]], "relaxed_in": "r²SCAN+rVV10", "starting_structure": "a measured one from the Crystallography Open Database", "before_relaxation": {"space_group": "R-3c", "cell": {"a": 4.957, "c": 13.592}, "sites": [["Cr", "12c", 0, 0, 0.1525], ["O", "18e", 0.3057, 0, 0.25]]}}, "measured": ["Measured at an unlisted temperature: a = 4.957 Å and c = 13.592 Å (Sawada, Materials Research Bulletin, 1994; COD 9015000). The relaxed volume is 0.9% smaller. In the measured cell, the relaxed fractional coordinates put every atom within 0.02 Å of its measured place."], "notes_on_the_results": {"notes": ["Relaxed Cr₂O₃: space group R-3c, 10 atoms in the primitive cell, 9.55 Å³ per atom, 5.28 g/cm³", "Neighbours: Cr has 6 O (3 at 1.96 and 3 at 2.01 Å) [CrO₆ octahedron, angles 82 to 98°]. O has 4 Cr (2 at 1.96 and 2 at 2.01 Å). The shortest Cr–Cr distance is 2.64 Å.", "Formation energy: −2.488 eV per atom, from antiferromagnetic bcc Cr (space group Im-3m) and O₂ molecules.", "Cohesive energy: 5.70 eV per atom, from free atoms. The elements' own are Cr 3.75, O 2.85.", "Magnetism: antiferromagnetic, with no net moment. Spins are opposed in all of the Cr–Cr pairs at 2.64 Å and in all at 2.87 Å. The spins form alternating (012) layers, 1.4 to 2.2 Å apart. The moments within atomic spheres, whose radii are about 0.4 of each atom's shortest bond and so grow with it, are Cr ±2.34 μB.", "This is the lowest state found from 12 collinear starts. On the structure relaxed from parallel spins, rougher runs with fewer k-points give the states these energies in meV per Cr, by the share of Cr–Cr pairs that are opposed: this order (all at 2.69 Å, all at 2.91 Å and none at 3.65 Å), −60; all at 2.69 Å, 2/3 at 2.91 Å and 1/3 at 3.65 Å, −41; all at 2.69 Å, half at 2.91 Å and half at 3.65 Å, −31; none at 2.69 Å, all at 2.91 Å and all at 3.65 Å, −25; parallel, 0. With each relaxed and with the full k-points, this state lies 76 meV per Cr below parallel spins. The list leaves out further states, from −22 up.", "Band gap (r²SCAN+rVV10): 2.58 eV, indirect, from a point near k = (0.2, 0.2, 0) to a point near k = (0, 0.37, 0.67). The least direct gap is 2.63 eV, at a point near k = (0, 0.38, 0.77). Here k is in the reciprocal axes of the conventional cell."]}, "run_times": {"this_calculation": ["r²SCAN+rVV10 single point, 15 runs: from 3 s (10 atoms, 4×4×4 k-mesh, light settings) to 51 s (10 atoms, 4×4×4 k-mesh, spin-polarised, light settings) on 4 vCPUs (Intel Xeon), summing to 5.1 min.", "r²SCAN+rVV10 relaxation, 2 runs (spin-polarised, 6 steps): 13 s (10 atoms, 108 k-points) and 46 s (20 atoms, 60 k-points) on 16 vCPUs (Intel Xeon).", "r²SCAN+rVV10 relaxation (10 atoms, 98 k-points, spin-polarised, 6 steps): 53 s on 4 vCPUs (Intel Xeon).", "r²SCAN+rVV10 single point with band energies, 2 runs (10 atoms, 432 k-points, spin-polarised): 14 s (bands at 92 k-points) and 33 s (bands at 31 k-points) on 16 vCPUs (Intel Xeon).", "r²SCAN+rVV10 single point with band energies (10 atoms, 432 k-points, bands at 12 k-points, spin-polarised): 28 s on 4 vCPUs (Intel Xeon).", "Together these used 54 vCPU-minutes."]}}